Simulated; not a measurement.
{"formula": "Hf3Zr3IrSb2", "space_group": "P-62m", "property": "electric field gradients and quadrupole couplings", "method": {"name": "r²SCAN", "program": "dft", "known_error": "These runs use's own PAW data, which differ from the ground state's."}, "notes": ["The gradients are for atoms at rest. Vzz is the tensor's principal value of largest size. A coupling is the size of eQVzz/h, for the isotope's tabulated quadrupole moment Q (Stone, IAEA, INDC(NDS)-0833, 2021).", "Spin–orbit coupling is left out, which can move the gradients at and beside Hf, Ir and Sb. In our tests it moved some heavy elements' by next to nothing, and Bi's in Bi₂Se₃ by over half."], "caution": "Some of these results are doubtful; see the notes after them.", "values": {"sites": {"Hf": {"Vzz_1e21_V_per_m2": -13.0, "asymmetry": 0.81, "isotope": "177Hf", "quadrupole_coupling_size_MHz": 1057, "highest_NQR_line_MHz": 211}, "Zr": {"Vzz_1e21_V_per_m2": 6.03, "asymmetry": 0.71, "isotope": "91Zr", "quadrupole_coupling_size_MHz": 25.6, "highest_NQR_line_MHz": 7.12}, "Ir": {"Vzz_1e21_V_per_m2": 42.4, "asymmetry": 0.0, "Vzz_axis": "along c", "isotope": "191Ir", "quadrupole_coupling_size_MHz": 836, "highest_NQR_line_MHz": 418}, "Sb": {"Vzz_1e21_V_per_m2": -0.78, "asymmetry": 0.0, "isotope": "121Sb", "quadrupole_coupling_size_MHz": 10.3, "highest_NQR_line_MHz": 3.09}}}, "structure": {"cell": {"a": 7.817, "c": 3.657}, "sites": [["Hf", "3f", 0.2469, 0, 0], ["Zr", "3g", 0.5959, 0, 0.5], ["Ir", "1b", 0, 0, 0.5], ["Sb", "2c", "1/3", "2/3", 0]], "relaxed_in": "r²SCAN", "starting_structure": "a calculated one from the Open Quantum Materials Database"}, "ground_state": {"method": "r²SCAN", "program": "dft", "energy_above_hull_meV_per_atom": 0, "magnetic_order": "none"}, "notes_on_the_results": {"notes": ["By Löwdin's projections in the DFT code, Ir's d orbitals hold 7.89 electrons, and dxy + dx²−y² − (dxz + dyz)/2 − dz² is +0.05, with z along the axis of Vzz. These counts move charge from anions to cations, so they compare only between sites with like neighbours, and to about 0.03 electron. A positive imbalance makes Vzz more positive, but uneven p orbitals, which aren't counted, often outweigh it.", "The gradient at Ir is less sure than the known error says.", "At Hf, Zr and Sb, a coarser mesh of k-points may change the gradient by up to a quarter, or by 0.04 × 10²¹ V/m² where it is small.", "Where the asymmetry is near 1, Vzz's sign and axis say little."]}, "run_times": {"this_property": ["r²SCAN single point with electric field gradients (9 atoms, 2,662 k-points): 4.2 min on 4 vCPUs (Intel Xeon).", "r²SCAN single point with electric field gradients on a coarser k-mesh as a check (9 atoms, 1,088 k-points): 80 s on 4 vCPUs (Intel Xeon).", "r²SCAN single point (9 atoms, 686 k-points): 65 s on 4 vCPUs (AMD EPYC).", "Together these used 27 vCPU-minutes."]}}